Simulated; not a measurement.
{"material": "amorphous SiO₂/largely crystalline HfO₂ with an oxide layer of 50% Ga and 50% Zr", "family": "dipole layers between amorphous silica and largely crystalline hafnia", "design": {"dopant": "Zr", "codopant": "Ga", "share": 50}, "added_cations_1e14_per_cm2": {"Ga": 3.63, "Zr": 3.63}, "method": "Learned potentials made this structure. NEP89 quenched the two films, and PET-MAD relaxed them, and then, with every mass set to 25 u, melted the middle of the stack at 5000 K, held it at 3200 K for 4.5 ps, cooled it to 1400 K in 9 ps and then to 100 K, and relaxed it. r²SCAN at 500 eV (PAW, Γ point, dipole correction) then relaxed it for up to 12 steps, towards 0.12 eV/Å. Atoms tagged 0 stayed where the potentials put them, and those tagged 2 moved as one body. The undoped stacks' and crystalline oxides' values were calculated beforehand in the DFT code, with the same PAW files. A threshold shift is the vacuum step of a blank, which is the same stack with a layer of HfO₂, less this stack's.", "check_against_measurements": "This method missed its check: for six elements, differences between mean shifts were 0.32 V off, where 0.25 was allowed and predicting no change gives 0.44. That supports a large change's direction, and not its size. The other quantities are unchecked. No measured shift was compared for Ga. No measured shift was compared for Zr.", "limits": "There is no silicon channel, gate metal or fixed charge, and the layer was put at the interface by hand. The potentials have no explicit long-range electrostatics. PET-MAD's energies favour large dipoles more than r²SCAN's do, so it probably exaggerates differences between layers. The slab's free faces can set its gap. The melt's height is fixed by an assumed volume for each oxide, which the added thickness mostly repeats.", "note": "This is one small glass. Its step scatters from glass to glass by 0.6 to 1.2 V, depending on the layer, so only the mean of many is a prediction. A state's shares are as the DFT code divides it among the atoms, and another division would give other shares.", "zero_of_the_shifts": "The blank only adds HfO₂ to HfO₂, which should shift nothing, yet its vacuum step lies 0.26 ± 0.05 V from that of the stack with no layer, for an unknown cause. So the zero of these shifts is unsure by about that much, and those from the blank were mostly more negative than the measured ones.", "threshold_shift_of_all_cells_V": {"mean": 0.006, "standard_error": 0.062, "cells": 125, "mean_from_the_stack_with_no_layer": 0.278}, "r2SCAN": {"vacuum_step_hafnia_less_silica_eV": -1.73, "slab_gap_eV": 4.086, "highest_filled_state_shares": {"Si": 0.0, "O": 0.95, "Hf": 0.02, "Zr": 0.01, "Ga": 0.02}, "lowest_empty_state_shares": {"Si": 0.0, "O": 0.4, "Hf": 0.59, "Zr": 0.0, "Ga": 0.01}, "threshold_shift_V": -0.122, "largest_force_left_eV_per_angstrom": 0.094, "dopants": {"Ga": {"effective_coordination_number": 4.23, "oxygen_bond_angstrom": 1.874, "share_of_its_oxygens_on_Si": 0.07, "share_of_its_oxygens_on_Hf": 0.87}, "Zr": {"effective_coordination_number": 4.7, "oxygen_bond_angstrom": 2.045, "share_of_its_oxygens_on_Si": 0.5, "share_of_its_oxygens_on_Hf": 0.5}}, "Si_O_Si_bridges": 43, "oxygens_on_one_Si": 10, "O_O_bonds": 0}, "structure_from_the_learned_potentials": {"cell_angstrom": [10.5, 10.5, 29.0], "elements": "Si Si Si O O O O O Si O O O O O O O O O Si O Si O O O Si O O O O O Si O Si O O Si Si O Si Si Si O O O Si O O O Si O O Si O Si Si O O O O O O O O Si O O O Si Si O Si Si Hf O O Hf Hf O Hf O O O O O O Hf O Hf O Hf Hf O O Hf Hf O O O O Hf O O Hf O O O O Hf Hf Hf O Hf O O O O O Hf O O O O O Hf O Hf Hf O Hf O O O Hf O Hf O O O O O Hf O O O O O O O Zr Ga Zr O O O O O Ga O Ga O Zr Ga O O O Zr", "tags": "1010001100100101101101001010101101011000111101100110110100011001010110001221222122211212222212121222111211211122111121211121212211112222212111211111111111111111111111", "positions_angstrom": [[3.868, 8.576, 12.664], [5.356, 6.507, 5.95], [5.548, 1.526, 9.274], [4.18, 5.397, 5.789], [1.628, 4.806, 5.718], [1.114, 8.47, 7.884], [4.536, 2.136, 10.396], [1.5, 0.128, 14.707], [8.049, 5.33, 6.162], [6.78, 2.412, 8.615], [8.294, 9.94, 14.351], [6.089, 2.103, 6.098], [2.906, 4.525, 8.014], [4.073, 9.21, 14.125], [0.042, 10.028, 6.086], [8.179, 3.576, 11.96], [1.53, 5.753, 10.063], [6.75, 5.894, 5.357], [2.926, 5.579, 9.27], [4.513, 9.616, 11.59], [1.043, 8.726, 6.292], [5.62, 8.093, 9.779], [2.514, 9.02, 5.733], [9.442, 9.755, 8.418], [0.86, 1.808, 9.52], [4.476, 9.098, 7.636], [2.281, 8.384, 12.407], [7.927, 3.803, 6.671], [2.859, 1.731, 12.321], [8.487, 1.21, 6.867], [7.413, 4.8, 12.749], [2.003, 0.703, 10.026], [0.017, 8.71, 9.042], [5.868, 4.81, 12.244], [3.513, 2.834, 6.077], [2.956, 1.887, 10.722], [9.682, 2.962, 11.816], [0.571, 7.324, 5.632], [4.574, 1.642, 6.45], [4.758, 7.742, 8.47], [3.261, 4.386, 14.387], [10.026, 2.118, 10.432], [6.202, 0.178, 9.885], [3.297, 5.018, 12.904], [0.358, 5.767, 6.071], [1.953, 3.006, 9.962], [0.653, 9.052, 10.465], [5.62, 6.753, 7.533], [9.351, 6.058, 8.597], [4.375, 3.212, 14.492], [9.453, 5.12, 9.921], [4.083, 9.208, 6.056], [4.068, 5.311, 10.409], [0.209, 5.492, 10.952], [9.804, 0.37, 7.29], [9.552, 7.468, 9.315], [4.896, 7.964, 5.331], [0.142, 5.61, 7.692], [4.504, 1.344, 8.054], [7.111, 8.998, 11.803], [0.218, 4.224, 11.944], [0.369, 1.413, 7.994], [4.37, 0.25, 5.632], [4.489, 5.584, 11.956], [9.456, 5.36, 5.336], [8.041, 7.516, 15.026], [3.315, 7.041, 8.637], [0.77, 8.354, 11.911], [5.913, 9.35, 10.784], [8.207, 6.273, 7.483], [3.06, 4.377, 6.39], [7.349, 2.369, 7.079], [6.235, 2.137, 18.436], [9.837, 5.158, 23.613], [6.34, 7.964, 23.668], [8.109, 10.048, 19.537], [1.09, 9.116, 23.237], [9.839, 10.407, 23.614], [8.087, 3.865, 23.242], [1.236, 3.201, 17.766], [1.089, 7.646, 21.846], [1.087, 5.121, 21.655], [2.837, 5.158, 23.608], [9.796, 0.946, 19.653], [10.238, 9.106, 12.936], [2.839, 1.282, 22.138], [4.64, 0.772, 18.224], [8.091, 9.114, 23.241], [6.335, 2.715, 23.669], [6.338, 1.278, 22.144], [1.088, 3.866, 23.236], [8.086, 2.394, 21.855], [2.763, 0.954, 20.025], [2.839, 6.532, 22.138], [7.588, 9.67, 16.243], [4.597, 10.371, 21.656], [0.893, 8.393, 18.182], [2.839, 7.968, 23.664], [4.594, 5.122, 21.657], [4.589, 3.865, 23.239], [9.804, 8.981, 20.131], [9.804, 6.193, 19.862], [2.722, 7.338, 18.222], [8.089, 7.645, 21.852], [6.266, 8.86, 19.428], [7.919, 3.152, 18.022], [8.088, 5.118, 21.658], [1.107, 4.689, 19.543], [1.06, 4.682, 16.126], [1.033, 10.008, 19.586], [4.591, 7.646, 21.85], [9.836, 1.279, 22.141], [2.758, 6.228, 20.002], [6.415, 6.19, 19.968], [9.699, 3.848, 16.388], [8.028, 6.27, 12.449], [8.088, 10.369, 21.659], [2.958, 2.1, 18.292], [6.338, 5.156, 23.615], [2.96, 8.893, 19.551], [2.849, 3.674, 19.744], [0.113, 6.856, 11.863], [1.087, 10.371, 21.654], [9.753, 2.258, 17.734], [9.842, 7.967, 23.664], [4.636, 9.988, 19.681], [4.592, 9.116, 23.239], [1.086, 2.394, 21.847], [8.05, 4.733, 19.46], [2.955, 5.421, 15.569], [7.64, 0.59, 17.838], [1.287, 0.587, 17.903], [6.34, 6.529, 22.142], [4.589, 2.396, 21.849], [9.838, 6.53, 22.14], [6.339, 10.406, 23.617], [2.84, 10.408, 23.607], [5.928, 0.064, 15.729], [2.836, 2.718, 23.662], [1.382, 5.8, 17.852], [4.596, 4.856, 19.517], [8.462, 8.622, 17.949], [9.839, 2.717, 23.666], [6.1, 8.223, 16.717], [6.297, 3.664, 19.85], [9.631, 0.941, 16.152], [9.858, 3.691, 19.505], [7.774, 5.929, 17.751], [8.345, 8.12, 13.116], [2.069, 10.31, 16.428], [3.118, 1.674, 14.297], [4.617, 7.151, 12.398], [4.616, 3.355, 17.994], [9.934, 1.947, 13.044], [6.411, 0.927, 20.08], [3.185, 8.858, 16.76], [9.808, 7.672, 18.781], [10.398, 6.081, 15.396], [4.773, 9.154, 15.809], [1.89, 3.38, 14.591], [10.032, 0.445, 14.254], [6.362, 7.242, 18.305], [4.581, 6.421, 18.153], [3.13, 1.37, 16.302], [7.543, 4.617, 14.365], [8.512, 5.622, 15.76]]}, "structure_after_r2SCAN": {"cell_angstrom": [10.5, 10.5, 29.0], "elements": "Si Si Si O O O O O Si O O O O O O O O O Si O Si O O O Si O O O O O Si O Si O O Si Si O Si Si Si O O O Si O O O Si O O Si O Si Si O O O O O O O O Si O O O Si Si O Si Si Hf O O Hf Hf O Hf O O O O O O Hf O Hf O Hf Hf O O Hf Hf O O O O Hf O O Hf O O O O Hf Hf Hf O Hf O O O O O Hf O O O O O Hf O Hf Hf O Hf O O O Hf O Hf O O O O O Hf O O O O O O O Zr Ga Zr O O O O O Ga O Ga O Zr Ga O O O Zr", "tags": "1010001100100101101101001010101101011000111101100110110100011001010110001221222122211212222212121222111211211122111121211121212211112222212111211111111111111111111111", "positions_angstrom": [[3.899, 8.368, 12.599], [5.356, 6.507, 5.95], [5.57, 1.493, 9.268], [4.18, 5.397, 5.789], [1.628, 4.806, 5.718], [1.114, 8.47, 7.884], [4.563, 2.089, 10.401], [1.439, -0.073, 14.551], [8.049, 5.33, 6.162], [6.78, 2.412, 8.615], [8.272, 9.628, 14.205], [6.089, 2.103, 6.098], [2.906, 4.525, 8.014], [3.907, 8.968, 14.082], [0.042, 10.028, 6.086], [8.132, 3.358, 11.808], [1.503, 5.706, 10.069], [6.75, 5.894, 5.357], [2.904, 5.575, 9.262], [4.624, 9.475, 11.653], [1.043, 8.726, 6.292], [5.637, 8.05, 9.765], [2.514, 9.02, 5.733], [9.442, 9.755, 8.418], [0.897, 1.736, 9.503], [4.476, 9.098, 7.636], [2.348, 8.103, 12.198], [7.927, 3.803, 6.671], [2.852, 1.541, 12.249], [8.487, 1.21, 6.867], [7.352, 4.551, 12.619], [2.074, 0.628, 9.906], [0.017, 8.71, 9.042], [5.805, 4.552, 12.144], [3.513, 2.834, 6.077], [2.984, 1.799, 10.67], [9.661, 2.808, 11.775], [0.571, 7.324, 5.632], [4.574, 1.642, 6.45], [4.758, 7.742, 8.47], [3.21, 4.15, 14.366], [10.063, 1.965, 10.424], [6.215, 0.136, 9.888], [3.284, 4.863, 12.917], [0.358, 5.767, 6.071], [1.959, 2.938, 9.982], [0.656, 9.026, 10.468], [5.62, 6.753, 7.533], [9.351, 6.058, 8.597], [4.329, 2.979, 14.461], [9.424, 5.07, 9.88], [4.083, 9.208, 6.056], [4.022, 5.239, 10.392], [0.168, 5.384, 10.923], [9.804, 0.37, 7.29], [9.557, 7.462, 9.32], [4.896, 7.964, 5.331], [0.142, 5.61, 7.692], [4.504, 1.344, 8.054], [7.244, 8.852, 11.691], [0.15, 4.113, 11.912], [0.369, 1.413, 7.994], [4.37, 0.25, 5.632], [4.465, 5.406, 11.939], [9.456, 5.36, 5.336], [8.053, 7.227, 14.899], [3.315, 7.041, 8.637], [0.804, 8.219, 11.851], [5.991, 9.278, 10.772], [8.207, 6.273, 7.483], [3.06, 4.377, 6.39], [7.349, 2.369, 7.079], [6.12, 1.624, 18.285], [9.706, 4.61, 23.448], [6.209, 7.416, 23.504], [8.004, 9.542, 19.364], [0.959, 8.568, 23.073], [9.708, 9.86, 23.449], [7.956, 3.317, 23.077], [1.113, 2.714, 17.629], [0.958, 7.098, 21.682], [0.956, 4.573, 21.49], [2.706, 4.61, 23.444], [9.695, 0.439, 19.465], [10.312, 8.936, 12.922], [2.708, 0.734, 21.974], [4.518, 0.261, 18.078], [7.959, 8.567, 23.077], [6.204, 2.167, 23.504], [6.206, 0.731, 21.979], [0.957, 3.318, 23.072], [7.955, 1.846, 21.691], [2.644, 0.412, 19.875], [2.708, 5.984, 21.974], [7.547, 9.184, 16.058], [4.466, 9.823, 21.491], [0.777, 7.872, 18.037], [2.708, 7.42, 23.499], [4.463, 4.574, 21.492], [4.458, 3.317, 23.074], [9.692, 8.476, 19.984], [9.663, 5.688, 19.721], [2.597, 6.819, 18.003], [7.958, 7.097, 21.688], [6.156, 8.342, 19.25], [7.791, 2.674, 17.891], [7.956, 4.57, 21.494], [0.994, 4.178, 19.394], [0.909, 4.25, 15.991], [0.94, 9.477, 19.406], [4.46, 7.098, 21.686], [9.705, 0.731, 21.977], [2.627, 5.702, 19.816], [6.281, 5.668, 19.812], [9.555, 3.493, 16.318], [7.968, 6.019, 12.343], [7.956, 9.821, 21.494], [2.84, 1.603, 18.17], [6.207, 4.608, 23.451], [2.862, 8.351, 19.364], [2.729, 3.146, 19.612], [0.016, 6.767, 11.826], [0.956, 9.823, 21.49], [9.627, 1.818, 17.649], [9.71, 7.419, 23.5], [4.519, 9.458, 19.515], [4.461, 8.568, 23.075], [0.955, 1.846, 21.683], [7.916, 4.234, 19.314], [2.837, 5.127, 15.583], [7.532, 0.1, 17.688], [1.246, 0.069, 17.734], [6.209, 5.981, 21.978], [4.458, 1.848, 21.685], [9.706, 5.982, 21.976], [6.208, 9.858, 23.453], [2.709, 9.86, 23.443], [5.895, -0.394, 15.59], [2.705, 2.17, 23.498], [1.194, 5.324, 17.723], [4.474, 4.345, 19.356], [8.394, 8.159, 17.778], [9.708, 2.169, 23.502], [6.014, 7.723, 16.538], [6.169, 3.146, 19.706], [9.562, 0.556, 16.058], [9.73, 3.191, 19.395], [7.664, 5.481, 17.618], [8.43, 7.852, 12.979], [2.032, 9.905, 16.212], [3.138, 1.397, 14.204], [4.692, 6.96, 12.392], [4.496, 2.861, 17.857], [9.874, 1.822, 13.029], [6.288, 0.4, 19.919], [3.08, 8.415, 16.612], [9.691, 7.164, 18.642], [10.314, 5.665, 15.204], [4.699, 8.739, 15.721], [1.861, 3.099, 14.479], [9.962, 0.229, 14.143], [6.226, 6.749, 18.138], [4.47, 5.929, 18.003], [3.101, 0.971, 16.171], [7.472, 4.299, 14.224], [8.428, 5.277, 15.627]]}, "run_times": ["melt and quench of 2 cells with the learned potential PET-MAD, 64 runs (166 atoms): 2,154 to 4,766 s each on 4 vCPUs (AMD EPYC, Intel Xeon).", "r²SCAN relaxation, 128 runs (166 atoms): 99 to 749 s each on 16 vCPUs (AMD EPYC, Intel Xeon).", "HSE06 single point, 4 runs (166 atoms): 464 to 892 s each on 16 vCPUs (AMD EPYC, Intel Xeon)."]}